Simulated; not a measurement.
{"formula": "C9H12BIO5", "space_group": "P-1", "property": "band gap", "method": {"name": "HSE06, without phonons or spin–orbit coupling, but for the values that name the coupling", "program": "dft", "known_error": "In our tests on crystals of molecules or rare-gas atoms, HSE06's gap was 2 to 4.6 eV narrower than our G₀W₀'s and 3.8 narrower than one measured band gap, though 0.3 above one edge of absorption."}, "notes": ["HSE06's band edges were sought on its k-mesh, at points where the ground state's bands lie at or near their edges, and where its own levels pointed to a narrower gap. So a place that symmetry doesn't fix is usually taken from those bands, and is only rough.", "The change that spin–orbit coupling makes to the gap is from HSE06 made self-consistent with it.", "Coordinates of k are in the reciprocal axes of the conventional cell."], "structure": {"cell": {"a": 7.189, "b": 9.315, "c": 9.596, "alpha": 61.56, "beta": 78.19, "gamma": 88.72}, "sites": [["C", "2i", 0.0209, 0.2801, 0.3408], ["C", "2i", 0.0637, 0.7102, 0.9347], ["C", "2i", 0.1165, 0.2507, 0.1002], ["C", "2i", 0.1601, 0.2473, 0.2369], ["C", "2i", 0.1566, 0.6736, 0.6949], ["C", "2i", 0.1963, 0.6704, 0.8337], ["C", "2i", 0.2369, 0.0895, 0.9731], ["C", "2i", 0.2737, 0.6701, 0.1095], ["C", "2i", 0.3828, 0.0548, 0.3272], ["H", "2i", 0.1259, 0.1035, 0.9066], ["H", "2i", 0.2008, 0.9794, 0.0917], ["H", "2i", 0.2665, 0.6782, 0.2198], ["H", "2i", 0.2899, 0.9818, 0.4471], ["H", "2i", 0.3028, 0.546, 0.1326], ["H", "2i", 0.3285, 0.4014, 0.7996], ["H", "2i", 0.3343, 0.6357, 0.8619], ["H", "2i", 0.3739, 0.0825, 0.9036], ["H", "2i", 0.3627, 0.0048, 0.2488], ["H", "2i", 0.3863, 0.7572, 0.0108], ["H", "2i", 0.4676, 0.6391, 0.3953], ["H", "2i", 0.4689, 0.9479, 0.6628], ["B", "2i", 0.3126, 0.6122, 0.599], ["O", "2i", 0.0906, 0.7077, 0.0712], ["O", "2i", 0.2607, 0.2309, 0.9937], ["O", "2i", 0.3411, 0.2234, 0.2603], ["O", "2i", 0.3888, 0.4671, 0.6844], ["O", "2i", 0.3771, 0.6981, 0.4364], ["I", "2i", 0.1009, 0.2645, 0.5465]], "relaxed_in": "r²SCAN+rVV10", "starting_structure": "a measured one from the Crystallography Open Database"}, "values": {"band_gap_eV": 4.34, "gap_type": "indirect, but nearly direct", "valence_top_at": "Γ", "conduction_bottom_at": "near k = (0.08, −0.08, 0.12)", "least_direct_gap_eV": 4.35, "least_direct_gap_at": "Γ", "band_gap_with_spin_orbit_eV": 4.3, "least_direct_gap_with_spin_orbit_eV": 4.31}, "ground_state": {"method": "r²SCAN+rVV10", "program": "dft", "energy_above_hull_meV_per_atom": 272, "band_gap_eV": 3.57, "band_gap_with_spin_orbit_eV": 3.53, "magnetic_order": "none"}, "notes_on_the_results": {"notes": ["At their nearest, the two edges' k-points lie 0.14 Å⁻¹ apart.", "The remaining notes are on the crystal's structure and ground state.", "Its volume ends 6% smaller than in the measured structure from which it began. The calculation leaves out thermal and zero-point expansion."]}, "run_times": {"this_property": ["HSE06 single point with band energies, 2 runs (56 atoms): 13 s (8 k-points, bands at 1 k-point) and 20 s (12 k-points, bands at 8 k-points) on 16 vCPUs (AMD EPYC).", "HSE06+SOC single point with band energies (56 atoms, 8 k-points, bands at 1 k-point): 2.8 min on 32 vCPUs (Intel Xeon).", "Together these used 97 vCPU-minutes."]}}